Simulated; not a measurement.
{"formula": "LuCo3B2", "space_group": "P6/mmm", "property": "relaxed structure and ground state", "method": {"name": "r²SCAN", "program": "dft", "in_general": "The crystal is relaxed with density functional theory in a plane-wave PAW code, using r²SCAN, a meta-GGA functional, with spin. DFT starts from a learned potential's guess (PET-MAD or PET-OMat) where that lies near the starting structure, and from the starting structure too where the guess goes far. A few collinear magnetic orders are tried wherever a moment survives, and the relaxation keeps the starting symmetry unless such an order lowers it. All this is at 0 K, for perfectly ordered crystals, without zero-point energy, spin–orbit coupling, a Hubbard U or long-range dispersion forces.", "caveats": ["In our tests r²SCAN made most magnetic metals' net moments too large, a few by over half. A weak moment can be several times too large, and even a large one may not be real.", "r²SCAN puts the magnetic metals Cr, Fe and Co too low in energy beside many of their compounds, so one that has been made can seem unstable, most of all where that element is among its competing phases. In our tests, the formation energies of CoSb, Co₂P, Zr₂Co, HfCo₂, FeGe, FeSi and Cr₃Si lay about 0.1 to 0.2 eV per atom above measured ones, but those of Pt's alloys with Cr or Fe (CrPt₃, FePt, FePt₃ and Fe₃Pt) lay about as far below."]}, "notes": ["r²SCAN puts the magnetic metals Cr, Fe and Co too low in energy beside many of their compounds, so one that has been made can seem unstable, most of all where that element is among its competing phases. In our tests, the formation energies of CoSb, Co₂P, Zr₂Co, HfCo₂, FeGe, FeSi and Cr₃Si lay about 0.1 to 0.2 eV per atom above measured ones, but those of Pt's alloys with Cr or Fe (CrPt₃, FePt, FePt₃ and Fe₃Pt) lay about as far below.", "In our tests r²SCAN made most magnetic metals' net moments too large, a few by over half. A weak moment can be several times too large, and even a large one may not be real."], "structure": {"cell": {"a": 4.972, "c": 2.929}, "sites": [["Lu", "1a", 0, 0, 0], ["Co", "3g", 0.5, 0, 0.5], ["B", "2c", "1/3", "2/3", 0]], "relaxed_in": "r²SCAN", "starting_structure": "a measured one from the Crystallography Open Database", "before_relaxation": {"space_group": "P6/mmm", "cell": {"a": 4.959, "c": 3.035}, "sites": [["Lu", "1a", 0, 0, 0], ["Co", "3g", 0.5, 0, 0.5], ["B", "2c", "1/3", "2/3", 0]]}}, "values": {"volume_Å3_per_atom": 10.45, "density_g_per_cm3": 9.89, "formation_energy_eV_per_atom": -0.443, "cohesive_energy_eV_per_atom": 5.59, "band_gap_eV": 0.0, "magnetic_order": "ferrimagnetic", "net_spin_moment_μB_per_formula_unit": 0.27, "largest_atomic_spin_moment_μB": 0.58}, "measured": ["Measured at an unlisted temperature: a = 4.959 Å and c = 3.035 Å (Dopovidi Akademii Nauk Ukrains'koi RSR, Seriya A: Fiziko-Tekhnichni ta Matematichni Nauki, page 939, 1969; COD 1510620). The relaxed volume is 3.0% smaller."], "notes_on_the_results": {"notes": ["Relaxed LuCo₃B₂: space group P6/mmm, 6 atoms in the primitive cell, 10.45 Å³ per atom, 9.89 g/cm³", "Neighbours: Lu has 6 B at 2.87 Å, 12 Co at 2.89 Å and 2 Lu at 2.93 Å. Co has 4 B at 2.05 Å, 4 Co at 2.49 Å and 4 Lu at 2.89 Å. B has 6 Co at 2.05 Å and 3 Lu at 2.87 Å [BCo₆Lu₃ tricapped trigonal prism].", "Formation energy: −0.443 eV per atom, from hcp Lu (space group P6_3/mmc, ferromagnetic in r²SCAN, unlike the real metal; the moments lower it by about 25 meV per atom), ferromagnetic fcc Co (space group Fm-3m, lower in r²SCAN than its usual form) and α-rhombohedral B (space group R-3m).", "Magnetism: ferrimagnetic, with a net moment of 0.27 μB per formula unit (μ₀M = 0.050 T). Spins are opposed in 2/3 of the Co–Co pairs at 2.49 Å and in none at 2.93 Å. The moments within atomic spheres, whose radii are about 0.4 of each atom's shortest bond and so grow with it, are Co 0.46 and −0.58 μB.", "This is the lowest state found from seven collinear starts. On the structure relaxed from parallel spins, rougher runs with fewer k-points give the states these energies in meV per Co, by the share of Co–Co pairs that are opposed: this order (2/3 at 2.48 Å), −9.8; 1/3 at 2.48 Å, −7.4; parallel (0.4 μB on Co), 0; no moments, +11.4. With each relaxed and with the full k-points, this state lies 8.9 meV per Co below parallel spins.", "Band gap (r²SCAN): none, so it is a metal. The density of states at the Fermi level, averaged over about 0.1 eV, is 0.35 per eV per atom. Its spin polarisation is 5%, in favour of the minority spin."], "on_the_method": {"caveats": ["Its ground state is ferrimagnetic by opposed spins, unequal in size or number, on sites that are all alike in the starting structure."]}}, "run_times": {"this_calculation": ["r²SCAN single point, 10 runs: from 3 s (6 atoms, 588 k-points, light settings) to 50 s (12 atoms, 288 k-points, spin-polarised, light settings) on 4 vCPUs, summing to 2.4 min.", "r²SCAN single point, 2 runs (spin-polarised): 8 s (6 atoms, 1,700 k-points) and 18 s (12 atoms, 850 k-points) on 16 vCPUs (AMD EPYC).", "r²SCAN relaxation (6 atoms, 768 k-points, spin-polarised, 7 steps): 15 s on 4 vCPUs (AMD EPYC).", "r²SCAN relaxation, 3 runs (spin-polarised): from 15 s to 35 s (both of those: 6 atoms, 1,700 k-points, 5 steps) on 16 vCPUs, summing to 75 s.", "r²SCAN single point with band energies (6 atoms, 1,700 k-points, bands at 544 k-points, spin-polarised): 19 s on 16 vCPUs (AMD EPYC).", "Together these used 43 vCPU-minutes."]}}